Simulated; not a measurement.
{"title": "The resistivity that dilute Re adds to Ta", "method": "Plane-wave PAW DFT in our DFT code, at 570 eV with a Fermi–Dirac smearing of 0.1 eV. In a small cell of 64 sites, r²SCAN relaxed each defect from one or more shaken starts with no symmetry, and the lowest end was searched for lower electronic and magnetic states in each functional but LAK, which is run without spin, and only where r²SCAN finds no moment. A moment that gains under 0.01 eV is dropped. That form, and up to two within 0.2 eV of it, were then relaxed with their symmetry held in a large cell of 216 sites at the crystal's own lattice, which chose between them. The resistivity is that of a lone defect in the infinite metal, to all orders in the large cell's self-consistent potential (on 4×4×4 k-points), and is averaged over its equivalent sites and orientations. One at.% is one defect for each 100 of the crystal's atoms. PBEsol, RPBE and LAK take the same structure, scaled to their own volume of the crystal. It's the cold, dilute limit, with no phonons, clusters or Kondo effect, and with no spin–orbit coupling unless that is named.", "our tests": "In our r²SCAN tests on about ten symmetric defects in six good metals, a denser mesh or a smearing of 0.04 eV changed the resistivity by at most 2%, and a cell of half the size by at most 4% (or 5% for one very weak scatterer). On 28 impurities' places, about twice as many fresh starts of the same kinds found nothing lower by more than about 0.01 eV, but other kinds of start often did. The functionals' spread is no bound on the error. Where H, B, C, N, O, F, P, S, Cl or Ar stands for a host atom, it was also searched from farther off that site. That found a lower form or pair at about one site in five, as their records say. Other guests had that search only in a few roomy hosts. About 600 of the searched sites also had a wider search in VASP, which led to a still lower form or pair at about 4% of them, so some of the rest probably have one too.", "lab check": "This method passed its lab check on elemental metals. The main method differed from the measured residual resistivities of 67 solutes and vacancies, in 12 elemental metals, by 30% on average, where our limit for passing is 35%. The 6 vacancies were off by a factor of 1.6 on average (5 too high), and the 12 solutes in cobalt by a factor of 1.6 on average (11 too low). The worst was a magnetic solute, too low by a factor of 4.9 in r²SCAN, but within a quarter in three other functionals. The main method differed from 6 less certain values, among them Ru's only two, by a factor of 2.3 on average. We found no measurement for Rh, Ir or a compound.", "host": {"formula": "Ta", "structure": "bcc", "space group": "Im-3m (229)", "a, b and c in r²SCAN, Å": [3.305, 3.305, 3.305]}, "defects": [{"defect": "Re on the Ta site", "the added resistivity in the dilute limit, in µΩ·cm per at.%, as a mean over directions": {"r²SCAN": 1.3, "PBEsol": 1.19, "RPBE": 1.29, "LAK": 1.55}, "the methods' range, as % of their mean": 27, "that resistivity from the small cell, in r²SCAN": {"relaxed": 1.34, "with the host's atoms left on their sites": 0.779, "relaxed, with spin–orbit coupling": 1.41}, "the relaxed defect, in r²SCAN": {"nearest atoms' distances from it, Å (and those of their sites in the perfect crystal)": ["8 Ta at 2.79 (2.86)", "6 Ta at 3.33 (3.31)"], "largest move of a host atom, Å": 0.07, "swelling of the crystal at a fixed number of sites, Å³, from the stress": -4.4, "Bader charge, e": -1.56}, "search": {"starts": 1}}], "series": ["The resistivity of Re in place of an atom in conductors for wiring", "The resistivity of foreign atoms on the Ta site of Ta"], "structures, in r²SCAN": {"crystal": {"primitive vectors, Å": [[-1.6527, 1.6527, 1.6527], [1.6527, -1.6527, 1.6527], [1.6527, 1.6527, -1.6527]], "atoms, Å": ["Ta 0 0 0"], "supercell, in primitive vectors": [[6, 0, 0], [0, 6, 0], [0, 0, 6]]}, "Re on the Ta site": {"place in the crystal, Å": [0.0, 0.0, 0.0], "nearest atoms, from there": ["Re 0 0 0", "Ta 1.612 1.612 -1.612", "Ta -1.612 -1.612 1.612", "Ta 1.612 -1.612 1.612", "Ta -1.612 1.612 -1.612", "Ta -1.612 1.612 1.612", "Ta 1.612 1.612 1.612", "Ta 1.612 -1.612 -1.612", "Ta -1.612 -1.612 -1.612", "Ta 3.332 0 0", "Ta -3.332 0 0", "Ta 0 3.332 0", "Ta 0 0 3.332", "Ta 0 -3.332 0", "Ta 0 0 -3.332", "Ta 0 -3.296 3.296", "Ta 0 3.296 -3.296", "Ta -3.296 0 3.296", "Ta 3.296 3.296 0", "Ta 3.296 0 3.296", "Ta -3.296 3.296 0", "Ta 0 3.296 3.296", "Ta 0 -3.296 -3.296", "Ta 3.296 0 -3.296", "Ta 3.296 -3.296 0", "Ta -3.296 0 -3.296", "Ta -3.296 -3.296 0"]}}, "run_times": ["r²SCAN relaxation of the perfect crystal in our DFT code (1 atoms): 8 s on 8 vCPUs (AMD EPYC).", "r²SCAN relaxations from several starts, without symmetry, in our DFT code (64 atoms): 858 s on 16 vCPUs (AMD EPYC).", "r²SCAN search for lower electronic states in our DFT code (64 atoms): 617 s on 16 vCPUs (AMD EPYC).", "PBEsol stresses of the perfect crystal, for its volume, in our DFT code (1 atoms): 8 s on 8 vCPUs (AMD EPYC).", "PBEsol search for lower electronic states in our DFT code (64 atoms): 725 s on 16 vCPUs (AMD EPYC).", "RPBE stresses of the perfect crystal, for its volume, in our DFT code (1 atoms): 8 s on 8 vCPUs (AMD EPYC).", "RPBE search for lower electronic states in our DFT code (64 atoms): 728 s on 16 vCPUs (Intel Xeon 6975P-C).", "r²SCAN relaxation in our DFT code (216 atoms): 293 s on 16 vCPUs (AMD EPYC).", "r²SCAN residual resistivity in our DFT code, in which at least one calculation stopped for want of memory: 1,405 s on 16 vCPUs (Intel Xeon Platinum 8259CL).", "r²SCAN residual resistivity in our DFT code (216 atoms): 34 s on one H100.", "PBEsol residual resistivity in our DFT code, in which at least one calculation stopped for want of memory: 994 s on 16 vCPUs (AMD EPYC 9755).", "PBEsol residual resistivity in our DFT code (216 atoms): 30 s on one H100.", "RPBE residual resistivity in our DFT code, in which at least one calculation stopped for want of memory: 764 s on 16 vCPUs (Intel Xeon 6975P-C).", "RPBE residual resistivity in our DFT code (216 atoms): 30 s on one H100.", "LAK stresses of the perfect crystal, for its volume, in our DFT code (1 atoms): 8 s on 8 vCPUs (AMD EPYC).", "LAK residual resistivity in our DFT code, in which at least one calculation stopped for want of memory: 220 s on 16 vCPUs (Intel Xeon 6975P-C).", "LAK residual resistivity in our DFT code (216 atoms): 36 s on one H100.", "r²SCAN residual resistivity in our DFT code, 2 runs (64 atoms): 106 to 135 s each on 16 vCPUs (AMD EPYC, Intel Xeon).", "r²SCAN+SOC residual resistivity in our DFT code, in which at least one calculation stopped for want of memory: 890 s on 16 vCPUs (Intel Xeon).", "r²SCAN+SOC residual resistivity in our DFT code (64 atoms): 33 s on one H100.", "r²SCAN single point on the perfect supercell in our DFT code, 2 runs (64 to 216 atoms): 75 to 311 s each on 16 vCPUs (Intel Xeon, Intel Xeon 6975P-C).", "PBEsol single point on the perfect supercell in our DFT code (216 atoms): 241 s on 16 vCPUs (Intel Xeon 6975P-C).", "RPBE single point on the perfect supercell in our DFT code (216 atoms): 141 s on 16 vCPUs (AMD EPYC).", "r²SCAN stresses of the perfect crystal, for its volume, in our DFT code (1 atoms): 9 s on 8 vCPUs (AMD EPYC)."]}